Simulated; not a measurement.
{"formula": "Ba2PN3", "space_group": "Cmcm", "property": "spin–orbit splittings at the band edges", "method": {"name": "r²SCAN with spin–orbit coupling", "program": "dft", "known_error": "In our tests on 11 semiconductors with no atom heavier than tellurium, r²SCAN's split-off energies were typically 5% under the measured ones (in Carrier and Wei, arXiv:cond-mat/0403409), while its gaps are usually too narrow, and its spin splittings have had only one test against measurement (Sakano et al., arXiv:1205.3005)."}, "notes": ["The bands, and so the gap, were made self-consistent with spin–orbit coupling, with no atom moved.", "The crystal has an inversion, which with time reversal keeps every level twofold, so no band's spins are split.", "Coordinates of k are in the reciprocal axes of the conventional cell.", "The remaining notes are on the crystal's structure and ground state.", "The gap in r²SCAN is typically 20 to 30% too narrow, by our tests."], "caution": "The crystal's structure or ground state is in some doubt; see the notes after the results.", "values": {"r²SCAN_gap_without_the_coupling_eV": 1.87, "r²SCAN_gap_with_the_coupling_eV": 1.87, "valence_top_at": "near k = (0, 0.53, 0)", "conduction_bottom_at": "zone-boundary point k = (1, 0, 0)", "valence_spin_splitting_meV": 0, "valence_spin_splitting_coefficient_α_eV_Å": 0, "conduction_spin_splitting_meV": 0, "conduction_spin_splitting_coefficient_α_eV_Å": 0}, "structure": {"cell": {"a": 12.145, "b": 6.192, "c": 5.508}, "sites": [["Ba", "8g", 0.1491, 0.267, 0.25], ["P", "4c", 0, 0.8329, 0.25], ["N", "4a", 0, 0, 0], ["N", "8g", 0.1165, 0.7049, 0.25]], "relaxed_in": "r²SCAN", "starting_structure": "a guess, made by putting other elements into another crystal's structure, and relaxing or resizing it with learned potentials"}, "ground_state": {"method": "r²SCAN", "program": "dft", "energy_above_hull_meV_per_atom": 99, "magnetic_order": "none"}, "notes_on_the_results": {"notes": ["Without the coupling, neither edge is a threefold level that lies clear of the other bands, so no split-off energy is given.", "The remaining notes are on the crystal's structure and ground state.", "The crystal lies 99 meV per atom above another structure of this formula, one built by analogy with a form of Sr₂CrN₃, in space group P-1."]}, "run_times": {"this_property": ["r²SCAN+SOC single point with band energies (12 atoms, 48 k-points, with a search for the band edges over many further k-points): 8 s on 16 vCPUs (Intel Xeon)."]}}